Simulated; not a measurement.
{"formula": "Sr5Ni2Zn5", "space_group": "C2/m", "property": "electric field gradients and quadrupole couplings", "method": {"name": "r²SCAN", "program": "our DFT code", "known_error": "In our tests on 74 crystals, 83 quadrupole couplings of various elements lay typically 10% from the measured ones, and within 25% four times in five, though small ones can be far off."}, "notes": ["The gradients are for atoms at rest. Vzz is the tensor's principal value of largest size. A coupling is the size of eQVzz/h, for the isotope's tabulated quadrupole moment Q (Stone, IAEA, INDC(NDS)-0833, 2021). A site's number counts its element's sites in the structure's order.", "The gradient at Ni is less sure than the known error says. In our repeats of gradients over 0.3 × 10²¹ V/m² that passed our other checks, our DFT code's and VASP's sizes differed by over a quarter at 17 of 48 sites of Ni and 12 of 44 of Ir, against 4% of all others."], "caution": "Some of these results are doubtful; see the notes after them.", "structure": {"cell": {"a": 16.327, "b": 4.203, "c": 12.005, "beta": 128.87}, "sites": [["Sr", "2a", 0, 0, 0], ["Sr", "4i", 0.3078, 0, 0.4228], ["Sr", "4i", 0.3826, 0, 0.1836], ["Ni", "4i", 0.3884, 0, 0.7394], ["Zn", "2c", 0, 0, 0.5], ["Zn", "4i", 0.0719, 0, 0.3167], ["Zn", "4i", 0.297, 0, 0.8384]], "relaxed_in": "r²SCAN", "starting_structure": "a calculated one from the Alexandria database"}, "values": {"sites": {"Sr1": {"Vzz_1e21_V_per_m2": 4.43, "asymmetry": 0.95, "isotope": "87Sr", "quadrupole_coupling_size_MHz": 32.7, "highest_NQR_line_MHz": 5.03}, "Sr2": {"Vzz_1e21_V_per_m2": 4.47, "asymmetry": 0.76, "isotope": "87Sr", "quadrupole_coupling_size_MHz": 32.9, "highest_NQR_line_MHz": 5.23}, "Sr3": {"Vzz_1e21_V_per_m2": -3.82, "asymmetry": 0.36, "isotope": "87Sr", "quadrupole_coupling_size_MHz": 28.1, "highest_NQR_line_MHz": 4.64}, "Ni": {"Vzz_1e21_V_per_m2": 1.47, "asymmetry": 0.09, "isotope": "61Ni", "quadrupole_coupling_size_MHz": 5.77, "highest_NQR_line_MHz": 2.89}, "Zn1": {"Vzz_1e21_V_per_m2": -1.49, "asymmetry": 0.31, "Vzz_axis": "along c", "isotope": "67Zn", "quadrupole_coupling_size_MHz": 4.39, "highest_NQR_line_MHz": 1.29}, "Zn2": {"Vzz_1e21_V_per_m2": 5.25, "asymmetry": 0.89, "Vzz_axis": "at 90° to its shortest bond (to Ni)", "isotope": "67Zn", "quadrupole_coupling_size_MHz": 15.5, "highest_NQR_line_MHz": 4.17}, "Zn3": {"Vzz_1e21_V_per_m2": -5.74, "asymmetry": 0.12, "Vzz_axis": "towards a neighbouring Ni", "isotope": "67Zn", "quadrupole_coupling_size_MHz": 16.9, "highest_NQR_line_MHz": 5.06}}}, "ground_state": {"method": "r²SCAN", "program": "our DFT code", "energy_above_hull_meV_per_atom": 67, "magnetic_order": "none"}, "notes_on_the_results": {"notes": ["At Sr1, Sr2, Sr3 and Ni, a coarser mesh of k-points may change the gradient by up to a quarter, or by 0.04 × 10²¹ V/m² where it is small.", "Where the asymmetry is near 1, Vzz's sign and axis say little."]}, "run_times": {"this_property": ["Our DFT code, r²SCAN single point with electric field gradients, 2 runs (12 atoms): 23 s (640 k-points) and 30 s (300 k-points) on 16 vCPUs."]}}